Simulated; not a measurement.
{"formula": "GeOF2", "space_group": "Pnna", "property": "large polarons", "method": {"name": "r²SCAN+rVV10, by Fröhlich's model and Feynman's solution of it, from the band masses, the Born charges and the vibrations at Γ, with the response to a field in r²SCAN", "program": "dft", "known_error": "In our tests on six simple semiconductors and halides, the electrons' coupling lay within 20% of the value that follows from measurements in five (listed by Devreese, arXiv:cond-mat/0004497) and was half of it in CuCl (whose measured phonon we took from memory), and holes, edges of d or f bands and compounds of Pb, Bi or Po weren't tested."}, "notes": ["Masses are in electron masses, at the polar phonons' energy from each band edge, and α is the Fröhlich coupling. The model leaves out short-range forces, which can trap a carrier whatever its α.", "The remaining notes are on the crystal's structure and ground state.", "The gap of a halide in r²SCAN+rVV10 is typically 25 to 35% too narrow, by our tests."], "caution": "The crystal's structure or ground state is in some doubt; see the notes after the results.", "values": {"electron_frohlich_coupling": 2.84, "electron_polaron_binding_meV": 144, "electron_polaron_mass_m_e": 1.1, "hole_frohlich_coupling": null, "hole_polaron_binding_meV": null, "hole_polaron_mass_m_e": null, "mean_longitudinal_polar_phonon_meV": 49}, "structure": {"cell": {"a": 4.256, "b": 4.55, "c": 11.732}, "sites": [["Ge", "4c", 0.25, 0, 0.1655], ["O", "4d", 0.0433, 0.25, 0.25], ["F", "8e", -0.0048, 0.6994, 0.4148]], "relaxed_in": "r²SCAN+rVV10", "starting_structure": "a calculated one from the Alexandria database"}, "ground_state": {"method": "r²SCAN+rVV10", "program": "dft", "energy_above_hull_meV_per_atom": 91, "magnetic_order": "none"}, "notes_on_the_results": {"notes": ["ε∞ is 2.22 and ε₀ is 4.14, and 1/ε∞ − 1/ε₀, as a mean over directions, is 0.207. The longitudinal polar modes that screen most lie between 24 and 112 meV. One mean stands for them only roughly.", "Electrons, at Γ: the conductivity mass is 0.61, and α uses ⟨√m⟩² = 0.61. Summed over the polar modes, α is 2.84, and with a mean phonon of 49 meV the length √(ħ/2mω) is 11.3 Å. The polaron is bound by 144 meV, and its mass is 1.1.", "Holes, at Γ: their bands are flat in some direction, so they have no mass, and the model doesn't apply.", "The remaining notes are on the crystal's structure and ground state.", "Another structure of this formula, one from our own calculations in space group P2_1/c, whose strongest bonds, judged by their lengths, form layers, lies 82 meV per atom below the crystal."]}, "run_times": {"this_property": ["r²SCAN+rVV10 finite-difference Γ-point phonons with their ground state (16 atoms, 36 k-points): 37 s on 16 vCPUs (Intel Xeon).", "r²SCAN DFPT permittivity and Born charges with their ground state (16 atoms, 36 k-points, further k-points of its own for the field's response): 12 s on 16 vCPUs (AMD EPYC).", "r²SCAN+rVV10 single point with band energies (16 atoms, 36 k-points, bands at 56 k-points): 5 s on 16 vCPUs (AMD EPYC).", "r²SCAN+rVV10 single point with band energies, 3 runs (16 atoms, 36 k-points): from 10 s (bands at 18 k-points) to 11 s (bands at 25 k-points) on 4 vCPUs (Intel Xeon), summing to 32 s.", "Together these used 17 vCPU-minutes."]}}